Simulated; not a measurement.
{"formula": "VO(AsO4)", "space_group": "Cc", "property": "refractive index and optical absorption", "method": {"name": "r²SCAN by independent particles, moved to HSE06's gap, without excitons, local fields, phonons or spin–orbit coupling", "program": "dft", "known_error": "In our tests on 54 crystals with direct gaps over 1.2 eV, it missed the refractive index measured below the gap by 3% on average, while Abbe numbers were about a quarter too high, and absorption near the edge was often only half the measured."}, "notes": ["The onsets share the error of HSE06's gap. In our tests on 25 oxides of early transition metals to which it gave 2 to 4 eV, HSE06 missed the measured gap, mostly an edge of absorption, by 0.4 eV on average, and was usually too wide.", "The remaining notes are on the crystal's structure and ground state.", "In our tests on thirteen oxides of pentavalent V, the gap in r²SCAN was from 13% narrower than the measured one to 30% wider, and more often wider."], "values": {"refractive_index_at_long_wavelengths": 2.06, "electronic_permittivity": 4.25, "refractive_index_at_589_nm": 2.14, "refractive_index_at_589_nm_by_polarisation": {"at 26° from c": 2.1, "at 53° from a": 2.16, "along b": 2.17}, "birefringence_at_long_wavelengths": 0.071, "birefringence_at_589_nm": 0.072, "abbe_number": 18, "onset_of_direct_absorption_at_1_per_μm_eV": 3.77, "onset_above_band_gap_eV": 0.1, "onset_of_direct_absorption_at_10_per_μm_eV": 4.04, "direct_absorption_at_589_nm_per_μm": 0, "efficiency_of_an_ideal_solar_cell_0.5_μm_thick_by_direct_absorption_percent": 0.4}, "structure": {"cell": {"a": 7.491, "b": 7.059, "c": 7.4, "beta": 116.59}, "sites": [["V", "4a", 0, 0.2318, 0], ["As", "4a", 0.2071, 0.3694, 0.708], ["O", "4a", 0.0412, 0.4932, 0.0185], ["O", "4a", 0.0826, 0.2264, 0.7922], ["O", "4a", 0.1914, 0.1666, 0.1931], ["O", "4a", 0.3158, 0.2264, 0.6053], ["O", "4a", 0.3799, 0.4949, 0.9005]], "relaxed_in": "r²SCAN", "starting_structure": "a guess, made by putting other elements into another crystal's structure, and relaxing or resizing it with learned potentials"}, "ground_state": {"method": "r²SCAN", "program": "dft", "energy_above_hull_meV_per_atom": 0, "magnetic_order": "none"}, "notes_on_the_results": {"notes": ["Every transition is moved up by 1.32 eV, which makes the least direct gap 3.67 eV, as in HSE06. That is also its band gap.", "The transition across r²SCAN's least direct gap, at Γ, is forbidden or nearly so: its Kane energy 2|p|²/m is under 0.01 eV. No transition at that point up to 3.0 eV higher has a mean Kane energy of 1 eV.", "Some polarisation reaches 1 per μm at 3.73 eV, and at 3.82 eV all of them do, a spread of 0.09 eV. The first polarisation lies at 13° from a and the last at 38° from c, 88° apart.", "Up to 11 eV, the mean ε₂, smoothed by 0.1 eV, has peaks of 4.4 at 4.4 eV, 4.7 at 6.0 eV and 4.8 at 7.7 eV."]}, "run_times": {"this_property": ["HSE06 single point with band energies (14 atoms, 63 k-points, bands at 5 k-points): 27 s on 16 vCPUs (AMD EPYC).", "r²SCAN single point with independent-particle optics (14 atoms, 96 k-points, 108 bands, k·p interpolation between the k-points): 73 s on 4 vCPUs (AMD EPYC).", "r²SCAN single point with independent-particle optics (14 atoms, 96 k-points, 1 k-point for the optics, 30 empty bands): 26 s on 4 vCPUs (AMD EPYC).", "Together these used 14 vCPU-minutes."]}}